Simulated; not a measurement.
{"formula": "Li2Mn3GaO8", "space_group": "C2/m", "property": "a calculation that gave no result", "of": {"calculation": "magnetocrystalline anisotropy", "settings": {"functional": "r2SCAN", "self-consistent": false}}, "method": {"name": "magnetocrystalline anisotropy, for the crystal as relaxed in r²SCAN+U (U = 1.7 eV on Mn)", "program": "dft"}, "notes": ["The remaining notes are on the crystal's structure and ground state.", "In our tests on oxides, the gap in r²SCAN with a U missed measured ones by 0.5 eV on average, and was about as often too wide as too narrow.", "r²SCAN+U can choose the wrong magnetic order, or give one to a crystal that really has none."], "structure": {"cell": {"a": 10.114, "b": 5.714, "c": 5.784, "beta": 123.23}, "sites": [["Li", "4i", 0.3869, 0, 0.1331], ["Mn", "2a", 0, 0, 0], ["Mn", "4f", 0.25, 0.25, 0.5], ["Ga", "2c", 0, 0, 0.5], ["O", "4i", 0.2373, 0, 0.7109], ["O", "4i", 0.259, 0, 0.2928], ["O", "8j", 0.0238, 0.2275, 0.2681]], "relaxed_in": "r²SCAN+U (U = 1.7 eV on Mn)", "starting_structure": "a calculated one from the Materials Project"}, "ground_state": {"method": "r²SCAN+U", "program": "dft", "energy_above_hull_meV_per_atom": 5, "magnetic_order": "antiferromagnetic"}, "notes_on_the_results": {"notes": ["The anisotropy is not settled, since the spins' response to spin–orbit coupling comes out unstable. An unstable response may be the method's fault, or the calculated collinear order may be no minimum."]}, "run_times": {"this_calculation": ["r²SCAN single point with force-theorem magnetic anisotropy, stopped by an error, 3 runs (28 atoms, 64 k-points, spin-polarised): 36 s to 2.0 min each on 16 vCPUs, summing to 3.8 min."]}}